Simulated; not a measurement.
{"formula": "SnS", "space_group": "Pnma", "property": "the electronic permittivity and Born charges in a chosen functional, on the same structure", "method": {"name": "the electrons' response, starting from the crystal as relaxed in r²SCAN+rVV10", "program": "our DFT code", "settings": {"functional": "pbesol"}, "run_in": "PBEsol", "as_run": ["Our DFT code calculated the response to a field by perturbation theory in PBEsol, on the structure from r²SCAN+rVV10."], "by_quantity": ["birefringence: PBEsol, on the structure from r²SCAN+rVV10, of the electrons alone, at long wavelengths; in size", "electronic permittivity: PBEsol, on the structure from r²SCAN+rVV10", "refractive index: PBEsol, on the structure from r²SCAN+rVV10, of the electrons alone, at long wavelengths"], "in_general": "Perturbation theory in the chosen functional, with no U, gives the electrons' response to a uniform field, with local fields and exchange and correlation. The structure and magnetic order stay the ground state's, so a difference between functionals is the electrons' alone. Against about 20 crystals' measurements, the mean permittivity in PBEsol was typically 10% high, in r²SCAN 4% high and in HSE06 2% off, more at narrow gaps. Our DFT code, or in a repeat VASP, gives the permittivity and the Born charges, and our own scripts impose the crystal's symmetry and the charges' sum rule, and take square roots for the indices."}, "notes": ["Our DFT code calculated the response to a field by perturbation theory in PBEsol, on the structure from r²SCAN+rVV10."], "structure": {"cell": {"a": 11.177, "b": 3.956, "c": 4.444}, "sites": [["Sn", "4c", 0.1186, 0.25, 0.1289], ["S", "4c", 0.3501, 0.25, 0.0154]], "relaxed_in": "r²SCAN+rVV10", "starting_structure": "a measured one from the Crystallography Open Database"}, "values": {"electronic_permittivity_in_PBEsol": 14.7, "refractive_index_in_PBEsol": 3.834, "birefringence_in_PBEsol": 0.262}, "notes_on_the_results": {"notes": ["Electronic permittivity ε∞, with the ions held: 14.90 along a, 15.59 along b and 13.60 along c, with a mean of 14.70. Well below the gap and above the vibrations, the mean gives a refractive index of 3.834, and the birefringence is 0.262. Light that passes straight through the layers has indices of 3.687 and 3.949, which differ by 0.262.", "Born charges in e, as means over directions: Sn +3.45 (principal values +2.94, +3.67 and +3.73), S −3.45 (principal values −4.13, −3.67 and −2.54)."]}, "run_times": {"this_calculation": ["Our DFT code, PBEsol single point (8 atoms, 120 k-points): 8 s on 4 vCPUs (AMD EPYC).", "Our DFT code, PBEsol DFPT permittivity and Born charges with their ground state (8 atoms, 120 k-points, 2,000-point k-mesh for the field's response in a reduced basis): 5.0 min on 16 vCPUs (AMD EPYC).", "Together these used 80 vCPU-minutes."]}}